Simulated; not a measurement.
{"material": "amorphous Ge₃₁Se₅₃Te₁₆", "nominal_atomic_percent": {"Ge": 31.0, "Se": 53.0, "Te": 16.0}, "how_its_cells_were_made": "A learned potential (a NEP) cooled 6 melts of about 100 atoms (starting temperature 1200 K) at 0.7 K/ps, under 0.3 GPa, and another, PET-MAD, annealed them. VASP, in r²SCAN+rVV10 without spin, then relaxed each glass's atoms and volume at 0 K. The melts were cooled under a load, which was chosen to bring six trial glasses near their measured densities. So fast a quench leaves more disorder than a real glass has, and the composition may really crystallise or unmix.", "cells": 6, "density": {"method": "The volume that VASP's r²SCAN+rVV10 gave after the learned potential's quench.", "known_error": "It was about 4% under the measured density in 32 chalcogenide glasses and films.", "g_per_cm3": 4.51}, "thermal_conductivity": {"method": "Calculated by the harmonic theory of Allen and Feldman, in r²SCAN+rVV10 without spin, by our plane-wave PAW DFT code. That relaxed each cell's atoms again at its volume, to 0.003 eV/Å, and found its force constants by perturbation theory, at 300 eV and Γ. They were interpolated to 4×4×4 wavevectors, with the long-ranged forces of the Born charges. A mode's diffusivity sums its couplings to the others by the heat flux, and we gave that sum's delta function a Gaussian's standard deviation of 0.37 to 0.38 meV, which is four spacings of the lower half of the modes. The modes have Bose–Einstein statistics, and the structure is frozen at every temperature. Anharmonicity, the long free paths of sound waves, any electrons' heat and a film's interfaces are left out.", "known_error": "It usually reads low, and it failed its check on changes. For about 35 chalcogenide glasses and films at room temperature, it gave a median of about 0.75 of the measured value, and 0.6 to 1.15 for eight in ten. Most bulk selenides read about 0.7, as did Ge₂Sb₂Te₅, the best-measured film, while one laboratory's films and two Te-rich glasses mostly read high. It followed the changes among bulk Ge–Ga–Se glasses, but among like tellurides it did worse than assuming none. Other temperatures are unchecked, and many such glasses soften or crystallise below 600 K.", "numerical_tests": "In tests on about ten chalcogenide cells, another k-point moved the value at 300 K by up to 4%, and the recommended 500 eV by about 1% at most. Leaving out the Born charges' forces lowered it by 2 to 6%. VASP's force constants, with our own sum, gave 7% more in one cell. Twice the atoms moved GeSe₂'s by −1 ± 3%.", "cautions": ["Some of these results are doubtful; see the notes after them."], "at_300_k_w_per_m_k": 0.149, "its_standard_error_over_the_cells": 0.003, "by_cell_at_300_k_w_per_m_k": {"1": 0.146, "2": 0.147, "3": 0.15, "4": 0.139, "5": 0.153, "6": 0.158}, "thermal_diffusivity_at_300_k_mm2_per_s": 0.118, "by_temperature_w_per_m_k": {"100 K": 0.133, "150 K": 0.142, "200 K": 0.146, "250 K": 0.148, "300 K": 0.149, "400 K": 0.15, "500 K": 0.151, "600 K": 0.151}, "notes_on_the_results": {"cautions": ["In cell 1, some interpolated modes away from Γ are imaginary, and are left out."]}}, "minimum_thermal_conductivity": {"method": "Cahill and Pohl's formula, for comparison, with the speeds of sound from Voigt's averages of VASP's r²SCAN+rVV10 elastic constants. For those a learned potential proposed how the ions follow a strain.", "known_error": "It reads high. For about 35 chalcogenides, the value at 300 K was a median 1.3 times the measured one, and 1.1 to 2.1 for eight in ten. Such cells' Young's moduli average about 14% under the measured ones, so the speeds are probably a little low.", "longitudinal_and_transverse_speeds_km_per_s": [2.33, 1.27], "at_300_k_w_per_m_k": 0.27, "at_high_temperature_w_per_m_k": 0.27}, "thermodynamics": {"method": "Our harmonic sums over the same r²SCAN+rVV10 modes of our DFT code, at constant volume.", "known_error": "They weren't checked against measurements. They leave out anharmonicity, expansion, the glass transition and the configurational entropy.", "heat_capacity_j_per_g_k": {"100 K": 0.204, "150 K": 0.243, "200 K": 0.262, "250 K": 0.273, "300 K": 0.279, "400 K": 0.285, "500 K": 0.288, "600 K": 0.29}, "vibrational_entropy_at_300_k_j_per_k_and_mole_of_atoms": 41.2, "zero_point_energy_mev_per_atom": 26.7}, "vibrations": {"method": "Our sums over the same harmonic r²SCAN+rVV10 modes and Allen–Feldman diffusivities of our DFT code, with the cells pooled. A participation ratio is 1 where all atoms share a mode's energy equally.", "known_error": "They weren't checked against measurements. In four cells of various glasses, VASP's wavenumbers agreed within about 5 cm⁻¹ (root mean square). So small a cell describes the lowest band poorly, and overstates a localised mode's participation ratio.", "columns": ["per cent of the modes", "their mean diffusivity in mm²/s", "per cent of the conductivity at 300 K", "their mean participation ratio at Γ", "per cent of the infrared intensity at Γ, by the Born charges of every cell"], "by_wavenumber_per_cm": {"0 to 20": [2.3, 0.526, 11.0, 0.35, 0.5], "20 to 40": [8.2, 0.301, 22.0, 0.44, 1.1], "40 to 60": [10.7, 0.213, 20.2, 0.43, 2.5], "60 to 80": [11.9, 0.164, 17.3, 0.46, 2.8], "80 to 100": [11.1, 0.123, 11.9, 0.44, 3.9], "100 to 120": [7.8, 0.087, 5.9, 0.35, 4.0], "120 to 140": [4.3, 0.054, 2.0, 0.26, 1.9], "140 to 160": [3.2, 0.02, 0.5, 0.13, 3.1], "160 to 180": [4.1, 0.015, 0.5, 0.12, 3.5], "180 to 200": [4.5, 0.016, 0.6, 0.11, 4.8], "200 to 220": [4.6, 0.017, 0.6, 0.1, 7.2], "220 to 240": [5.1, 0.019, 0.8, 0.1, 13.7], "240 to 260": [5.9, 0.049, 2.3, 0.17, 24.1], "260 to 280": [6.0, 0.045, 2.1, 0.18, 11.3], "280 to 300": [6.5, 0.031, 1.5, 0.16, 9.3], "300 to 320": [3.5, 0.025, 0.6, 0.12, 6.3], "320 to 340": [0.2, 0.004, 0.0, 0.04, 0.3]}}, "dielectric_response": {"method": "Perturbation theory in r²SCAN+rVV10 by our DFT code, on one shifted k-point, with the ions' part from the harmonic modes at Γ. One soft mode can dominate that part in a cell, so these are medians over every cell.", "known_error": "These weren't checked against measurements, and defect levels in a quenched cell's gap can inflate them. In 99 chalcogenide cells the electronic constant was a median 6% above that of a method in VASP, and the static one 9%. In cells 1 and 3, the program warned that the k-points may be too few for this response.", "electronic_dielectric_constant": 8.09, "static_dielectric_constant": 14.4, "mean_born_charges_e": {"Ge": 2.37, "Se": -1.31, "Te": -0.18}}, "run_times": ["r²SCAN+rVV10 relaxation, perturbation theory with a field and Allen–Feldman sums in our DFT code, 6 runs (100 atoms): 1,124 to 1,205 s each on 16 vCPUs (AMD EPYC)."]}